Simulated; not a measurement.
{"formula": "NpOsPN", "space_group": "P4/nmm", "property": "Mössbauer parameters", "of": {"nucleus": "237Np"}, "method": {"name": "r²SCAN", "program": "dft", "known_error": "In our tests its isomer shifts missed 6 measured ones by 6 mm/s on average, of a range of 92."}, "notes": ["The parameters are for atoms at rest. They are calculated with harder PAW data than usual. Velocities are for the γ ray of 59.54 keV. The coupling is eQVzz, for the ground level's tabulated quadrupole moment Q of +3886 mb (Stone, IAEA, INDC(NDS)-0833, 2021).", "The isomer shift is against NpAl₂, from the density at the nucleus by a straight line that is fitted to the measured shifts of 6 sites. So few sites, of which only one is in a metal, make the known error itself unsure. The one of Np(VI) was missed by 16 mm/s when it was left out of the fit. We haven't compared this nucleus's calculated couplings with measured ones.", "Spin–orbit coupling is left out, which can move the gradients at and beside Np and Os. In our tests it moved some heavy elements' by next to nothing, and Bi's in Bi₂Se₃ by over half.", "The gradients are those of the magnetic state, whose order, uneven filling of the orbitals or slight distortion can give a site a gradient or an asymmetry that the structure's symmetry forbids.", "The remaining notes are on the crystal's structure and ground state.", "A partly filled 5f shell has several states in r²SCAN, and a calculation can end in one that is up to 0.1 eV per atom above the lowest, with another gap and another ranking of the magnetic orders. In our tests, r²SCAN's volumes for metals with moments on uranium, plutonium or americium ran from 6% too small to 15% too large.", "The ground state's moments on neptunium are the spins alone, without the orbital moments that spin–orbit coupling brings. The real moments on neptunium, and their order, may be quite different, and in many such metals they vanish.", "DFT can miss strong correlation in the 5f bands of neptunium, so the real states at the Fermi level may be quite different.", "r²SCAN can give a metal moments that are too large, or that the real one lacks, and can choose the wrong order."], "values": {"sites": {"Np": {"isomer_shift_mm_per_s": -6, "quadrupole_coupling_mm_per_s": null}}}, "structure": {"origin_choice": 2, "cell": {"a": 3.991, "c": 7.949}, "sites": [["Np", "2c", 0.25, 0.25, 0.365], ["Os", "2a", 0.75, 0.25, 0], ["P", "2c", 0.25, 0.25, 0.8509], ["N", "2b", 0.75, 0.25, 0.5]], "relaxed_in": "r²SCAN", "starting_structure": "a calculated one from the Alexandria database"}, "ground_state": {"method": "r²SCAN", "program": "dft", "energy_above_hull_meV_per_atom": 0, "magnetic_order": "ferromagnetic"}, "notes_on_the_results": {"notes": ["At Np the calculation gives a quadrupole coupling eQVzz of +39.96 mm/s, from Vzz = +20.4 along c and η = 0, with Vzz in 10²¹ V/m².", "No quadrupole coupling is given as a value, since the f shell may be partly filled, and this calculation can't be relied on for which of its orbitals are filled.", "No hyperfine field is given, since at Np it usually comes mostly from the 5f electrons' orbital moment, which needs spin–orbit coupling."]}, "run_times": {"this_property": ["r²SCAN single point with electric field gradients, 2 runs (8 atoms, spin-polarised, 800 eV cutoff): 91 s (1,440 k-points) and 2.9 min (3,150 k-points) on 16 vCPUs (Intel Xeon)."]}}